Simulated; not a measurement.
{"formula": "Hf2TiRh", "space_group": "P4/mmm", "property": "orbital make-up of the electronic states", "method": {"name": "r²SCAN, with Löwdin's projections of the states", "program": "our DFT code", "known_error": "In our tests on 61 crystals, our DFT code and VASP agreed within 0.05 eV on a centre and 1 point on a share nine times in ten, but another choice of orbitals often changes a share by 10 to 60% of itself, and typically moves a centre by 0.1 eV, or by 0.3 for an early metal's d and 0.7 for a metal's p."}, "notes": ["Our DFT code projects the states on free atoms' orbitals, made orthogonal by Löwdin's method, and our own script averages over energy, so counts and shares are approximate.", "A shell's centre is the mean energy of the middle 80% of its filled states, over all its element's atoms, and its marks are the means around their 10% and 90% points. Its count includes its share of the bonds, so a formally empty shell has one too.", "Energies are from the Fermi level, and states are counted down to −12 eV, or −17 for Hf 5d and Ti 3d. A shell may have gaps between its marks, so its centre is a mean and needn't be a level. Weight in a distant band can pull a mark far out, and the centre too.", "Densities of states are of both spins, and are converged to about 5%, except beside narrow peaks and in dips. Those at the Fermi level are averaged over about 0.1 eV, so beside a steep edge they take in its tail.", "The rest of the states lies in shells that aren't named, such as most elements' outer s, or in no orbital, as between the atoms. Most metals' empty p shells aren't projected on, so their neighbours' counts and shares take in part of that weight.", "These states are calculated without spin–orbit coupling, which would split Hf 5d.", "The remaining notes are on the crystal's structure and ground state.", "r²SCAN can give a metal moments that are too large, or that the real one lacks, and can choose the wrong order."], "structure": {"cell": {"a": 3.312, "c": 6.723}, "sites": [["Hf", "2g", 0, 0, 0.262], ["Ti", "1c", 0.5, 0.5, 0], ["Rh", "1d", 0.5, 0.5, 0.5]], "relaxed_in": "r²SCAN", "starting_structure": "a calculated one from the Alexandria database"}, "values": {"filled_shells": {"Hf 5d": {"electrons_per_atom": 3.0, "centre_eV": -2.05, "lower_mark_eV": -4.2, "upper_mark_eV": -0.4}, "Ti 3d": {"electrons_per_atom": 2.9, "centre_eV": -1.06, "lower_mark_eV": -2.7, "upper_mark_eV": -0.4}, "Rh 4d": {"electrons_per_atom": 8.3, "centre_eV": -3.12, "lower_mark_eV": -4.3, "upper_mark_eV": -1.4}}, "states_at_the_fermi_level_per_eV_per_atom": 0.44, "mean_states_per_eV_per_atom_in_ranges_from_the_fermi_level": {"−1.5 to 0 eV": 1.1, "−0.3 to 0 eV": 0.66, "0 to 0.3 eV": 0.49, "0 to 1.5 eV": 0.85}, "shares_at_the_fermi_level_percent": {"Hf 5d": 44, "Ti 3d": 26, "Rh 4d": 13, "the rest": 17}, "states_at_the_fermi_level_per_eV_per_atom_of_its_element": {"Hf 5d": 0.38, "Ti 3d": 0.45, "Rh 4d": 0.22}}, "ground_state": {"method": "r²SCAN", "program": "our DFT code", "energy_above_hull_meV_per_atom": 17, "magnetic_order": "antiferromagnetic"}, "notes_on_the_results": {"notes": ["Within 1.5 eV of the Fermi level the density of states, per eV and atom and averaged over about 0.1 eV, is highest (1.82) at −0.80 eV. It stays above half of that from −1.28 to −0.23 eV. Within 1.5 eV of the Fermi level it is lowest (0.43) at +0.05 eV."]}, "run_times": {"this_property": ["Our DFT code, r²SCAN single point with density of states (8 atoms, 8×8×8 k-mesh, 15×15×15 k-mesh for the density of states, spin-polarised): 27 s on 16 vCPUs (AMD EPYC)."]}}